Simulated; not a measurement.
{"formula": "Sr2Ni2Cu", "space_group": "Immm", "property": "electric field gradients and quadrupole couplings", "method": {"name": "r²SCAN", "program": "our DFT code", "known_error": "In our tests on 74 crystals, 83 quadrupole couplings of various elements lay typically 10% from the measured ones, and within 25% four times in five, though small ones can be far off."}, "notes": ["The gradients are for atoms at rest. Vzz is the tensor's principal value of largest size. A coupling is the size of eQVzz/h, for the isotope's tabulated quadrupole moment Q (Stone, IAEA, INDC(NDS)-0833, 2021).", "The gradient at Ni is less sure than the known error says. In our repeats of gradients over 0.3 × 10²¹ V/m² that passed our other checks, our DFT code's and VASP's sizes differed by over a quarter at 17 of 48 sites of Ni and 12 of 44 of Ir, against 4% of all others."], "caution": "Some of these results are doubtful; see the notes after them.", "structure": {"cell": {"a": 4.307, "b": 5.297, "c": 9.207}, "sites": [["Sr", "4i", 0, 0, 0.3102], ["Ni", "4g", 0, 0.2268, 0], ["Cu", "2b", 0, 0.5, 0.5]], "relaxed_in": "r²SCAN", "starting_structure": "a calculated one from the Alexandria database"}, "values": {"sites": {"Sr": {"Vzz_1e21_V_per_m2": 4.13, "asymmetry": 0.89, "isotope": "87Sr", "quadrupole_coupling_size_MHz": 30.5, "highest_NQR_line_MHz": 4.74}, "Ni": {"Vzz_1e21_V_per_m2": 3.61, "asymmetry": 0.04, "isotope": "61Ni", "quadrupole_coupling_size_MHz": 14.1, "highest_NQR_line_MHz": 7.07}, "Cu": {"Vzz_1e21_V_per_m2": -4.38, "asymmetry": 0.82, "Vzz_axis": "along a", "isotope": "63Cu", "quadrupole_coupling_size_MHz": 23.3, "highest_NQR_line_MHz": 12.9}}}, "ground_state": {"method": "r²SCAN", "program": "our DFT code", "energy_above_hull_meV_per_atom": 92, "magnetic_order": "none"}, "notes_on_the_results": {"notes": ["By Löwdin's projections, Cu's d orbitals hold 9.75 electrons, and dxy + dx²−y² − (dxz + dyz)/2 − dz² is +0.03, with z along the axis of Vzz. These counts move charge from anions to cations, so they compare only between sites with like neighbours, and to about 0.03 electron. A positive imbalance makes Vzz more positive, but uneven p orbitals, which aren't counted, often outweigh it.", "At Sr and Ni, a coarser mesh of k-points may change the gradient by up to a quarter, or by 0.04 × 10²¹ V/m² where it is small.", "Where the asymmetry is near 1, Vzz's sign and axis say little.", "The remaining notes are on the crystal's structure and ground state.", "Another structure of this formula, one from Alexandria in space group R-3m, lies 63 meV per atom below the crystal."]}, "run_times": {"this_property": ["Our DFT code, r²SCAN single point with electric field gradients (5 atoms, 4,000 k-points): 28 s on 16 vCPUs (Intel Xeon).", "Our DFT code, r²SCAN single point with electric field gradients (5 atoms, 2,000 k-points): 27 s on 4 vCPUs (AMD EPYC).", "Our DFT code, r²SCAN single point (5 atoms, 864 k-points): 51 s on 4 vCPUs (Intel Xeon).", "Together these used 13 vCPU-minutes."]}}